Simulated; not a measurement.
{"formula": "Ni3AuN", "space_group": "Cmmm", "property": "electric field gradients and quadrupole couplings", "method": {"name": "r²SCAN", "program": "our DFT code", "known_error": "These runs use's own PAW data, which differ from the ground state's."}, "notes": ["The gradients are for atoms at rest. Vzz is the tensor's principal value of largest size. A coupling is the size of eQVzz/h, for the isotope's tabulated quadrupole moment Q (Stone, IAEA, INDC(NDS)-0833, 2021). A site's number counts its element's sites in the structure's order.", "Spin–orbit coupling is left out, which can move the gradients at and beside Au. In our tests it moved some heavy elements' by next to nothing, and Bi's in Bi₂Se₃ by over half."], "caution": "Some of these results are doubtful; see the notes after them.", "structure": {"cell": {"a": 5.395, "b": 11.012, "c": 3.737}, "sites": [["Ni", "4e", 0.25, 0.25, 0], ["Ni", "4g", 0.2334, 0, 0], ["Ni", "4j", 0, 0.1262, 0.5], ["Au", "4j", 0, 0.3738, 0.5], ["N", "4i", 0, 0.1304, 0]], "relaxed_in": "r²SCAN", "starting_structure": "a calculated one from the Alexandria database"}, "values": {"sites": {"Ni1": {"Vzz_1e21_V_per_m2": 7.2, "asymmetry": 0.26, "isotope": "61Ni", "quadrupole_coupling_size_MHz": 28.2, "highest_NQR_line_MHz": 14.3}, "Ni2": {"Vzz_1e21_V_per_m2": -6.33, "asymmetry": 0.98, "isotope": "61Ni", "quadrupole_coupling_size_MHz": 24.8, "highest_NQR_line_MHz": 14.2}, "Ni3": {"Vzz_1e21_V_per_m2": 6.95, "asymmetry": 0.09, "isotope": "61Ni", "quadrupole_coupling_size_MHz": 27.2, "highest_NQR_line_MHz": 13.6}, "Au": {"Vzz_1e21_V_per_m2": 0.84, "asymmetry": 0.22, "Vzz_axis": "along a (towards a neighbouring Ni)", "isotope": "197Au", "quadrupole_coupling_size_MHz": 11.1, "highest_NQR_line_MHz": 5.59}, "N": {"Vzz_1e21_V_per_m2": -1.64, "asymmetry": 0.28, "isotope": "14N", "quadrupole_coupling_size_MHz": 0.809, "highest_NQR_line_MHz": 0.663}}}, "ground_state": {"method": "r²SCAN", "program": "our DFT code", "energy_above_hull_meV_per_atom": 46, "magnetic_order": "none"}, "notes_on_the_results": {"notes": ["By Löwdin's projections in our DFT code, Au's d orbitals hold 9.76 electrons, and dxy + dx²−y² − (dxz + dyz)/2 − dz² is 0.00, with z along the axis of Vzz. These counts move charge from anions to cations, so they compare only between sites with like neighbours, and to about 0.03 electron. A positive imbalance makes Vzz more positive, but uneven p orbitals, which aren't counted, often outweigh it.", "The gradient at Au is less sure than the known error says. Those of linear gold(I) were 11 to 38% too small, and those of square-planar gold(III) up to 1.9 mm/s off, most of all where the measured one is near zero.", "The gradient at Ni1, Ni2 and Ni3 is less sure than the known error says. In our repeats of gradients over 0.3 × 10²¹ V/m² that passed our other checks, our DFT code's and VASP's sizes differed by over a quarter at 17 of 48 sites of Ni, against 4% of the sites of most other elements.", "At Ni1, Ni2, Ni3 and N, a coarser mesh of k-points may change the gradient by up to a quarter, or by 0.04 × 10²¹ V/m² where it is small.", "Where the asymmetry is near 1, Vzz's sign and axis say little.", "The remaining notes are on the crystal's structure and ground state.", "The crystal lies 46 meV per atom above another structure of this formula, one built by analogy with a form of Ni₃CuN, in space group Pm-3m."]}, "run_times": {"this_property": ["Our DFT code, r²SCAN single point with electric field gradients (10 atoms, 3,510 k-points): 2.5 min on 4 vCPUs (Intel Xeon).", "Our DFT code, r²SCAN single point with electric field gradients on a coarser k-mesh as a check (10 atoms, 1,800 k-points): 2.2 min on 4 vCPUs (Intel Xeon).", "Our DFT code, r²SCAN single point (10 atoms, 880 k-points): 47 s on 4 vCPUs (Intel Xeon).", "Together these used 22 vCPU-minutes."]}}